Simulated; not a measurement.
{"formula": "La2MgS4", "space_group": "Pnma", "property": "electric field gradients and quadrupole couplings", "method": {"name": "r²SCAN+rVV10", "program": "dft", "known_error": "In our tests on 74 crystals, 83 quadrupole couplings of various elements lay typically 10% from the measured ones, and within 25% four times in five, though small ones can be far off."}, "notes": ["The gradients are for atoms at rest. Vzz is the tensor's principal value of largest size. A coupling is the size of eQVzz/h, for the isotope's tabulated quadrupole moment Q (Stone, IAEA, INDC(NDS)-0833, 2021). A site's number counts its element's sites in the structure's order.", "The remaining notes are on the crystal's structure and ground state.", "The gap in r²SCAN+rVV10 is typically 20 to 30% too narrow, by our tests."], "caution": "Some of these results are doubtful; see the notes after them.", "structure": {"cell": {"a": 14.031, "b": 8.392, "c": 6.666}, "sites": [["La", "4a", 0, 0, 0], ["La", "4c", 0.2261, 0.25, 0.4835], ["Mg", "4c", 0.4014, 0.25, 0.9177], ["S", "4c", 0.062, 0.25, 0.7369], ["S", "4c", 0.4094, 0.25, 0.277], ["S", "8d", 0.1714, 0.5226, 0.2419]], "relaxed_in": "r²SCAN+rVV10", "starting_structure": "a calculated one from the Materials Project"}, "values": {"sites": {"La1": {"Vzz_1e21_V_per_m2": -5.99, "asymmetry": 0.68, "Vzz_axis": "at 51° to its shortest bond (to S)", "isotope": "139La", "quadrupole_coupling_size_MHz": 29.8, "highest_NQR_line_MHz": 6.08}, "La2": {"Vzz_1e21_V_per_m2": 4.29, "asymmetry": 0.04, "Vzz_axis": "at 89° to its shortest bond (to S)", "isotope": "139La", "quadrupole_coupling_size_MHz": 21.4, "highest_NQR_line_MHz": 4.58}, "Mg": {"Vzz_1e21_V_per_m2": -0.88, "asymmetry": 0.49, "isotope": "25Mg", "quadrupole_coupling_size_MHz": 4.22, "highest_NQR_line_MHz": 1.21}, "S1": {"Vzz_1e21_V_per_m2": 1.62, "asymmetry": 0.55, "isotope": "33S", "quadrupole_coupling_size_MHz": 2.72, "highest_NQR_line_MHz": 1.43}, "S2": {"Vzz_1e21_V_per_m2": 1.83, "asymmetry": 0.94, "isotope": "33S", "quadrupole_coupling_size_MHz": 3.08, "highest_NQR_line_MHz": 1.75}, "S3": {"Vzz_1e21_V_per_m2": 1.52, "asymmetry": 0.84, "isotope": "33S", "quadrupole_coupling_size_MHz": 2.55, "highest_NQR_line_MHz": 1.42}}}, "ground_state": {"method": "r²SCAN+rVV10", "program": "dft", "energy_above_hull_meV_per_atom": 102, "magnetic_order": "none"}, "notes_on_the_results": {"notes": ["Where the asymmetry is near 1, Vzz's sign and axis say little.", "The remaining notes are on the crystal's structure and ground state.", "Another structure of this formula, one from the Materials Project in space group Pca2_1, lies 22 meV per atom below the crystal."]}, "run_times": {"this_property": ["r²SCAN+rVV10 single point with electric field gradients (28 atoms, 48 k-points): 19 s on 16 vCPUs (AMD EPYC)."]}}